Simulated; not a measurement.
{"formula": "Ta5Ge3", "space_group": "I4/mcm", "property": "relaxed structure and ground state", "method": {"name": "r²SCAN", "program": "VASP 6.6.1", "in_general": "The crystal is relaxed with density functional theory in VASP, a plane-wave PAW code, using r²SCAN, a meta-GGA functional, with spin. DFT starts from a learned potential's guess (PET-MAD or PET-OMat) where that lies near the starting structure, and from the starting structure too where the guess goes far. A few collinear magnetic orders are tried wherever a moment survives, and the relaxation keeps the starting symmetry unless such an order lowers it. All this is at 0 K, for perfectly ordered crystals, without zero-point energy, spin–orbit coupling, a Hubbard U or long-range dispersion forces. VASP gives the energies, forces and stresses, and our own optimiser moves the atoms and the cell, with the stress corrected for the finite cutoff."}, "values": {"volume_Å3_per_atom": 16.49, "density_g_per_cm3": 14.13, "formation_energy_eV_per_atom": -0.416, "cohesive_energy_eV_per_atom": 6.8, "band_gap_eV": 0.0, "magnetic_order": "none"}, "structure": {"cell": {"a": 6.626, "c": 12.016}, "sites": [["Ta", "4c", 0, 0, 0], ["Ta", "16l", 0.1608, 0.6608, 0.154], ["Ge", "4a", 0, 0, 0.25], ["Ge", "8h", 0.364, 0.864, 0]], "relaxed_in": "r²SCAN", "starting_structure": "a calculated one from the Materials Project", "before_relaxation": {"space_group": "I4/mcm", "cell": {"a": 6.635, "c": 12.017}, "sites": [["Ta", "4c", 0, 0, 0], ["Ta", "16l", 0.1608, 0.6608, 0.1538], ["Ge", "4a", 0, 0, 0.25], ["Ge", "8h", 0.3641, 0.8641, 0]]}}, "notes_on_the_results": {"notes": ["Relaxed Ta₅Ge₃: space group I4/mcm, 16 atoms in the primitive cell, 16.49 Å³ per atom, 14.13 g/cm³", "Neighbours: Ta1 has 6 Ge (4 at 2.57 and 2 at 3.00 Å) and 8 Ta at 3.10 Å. Ta2 has 5 Ge (1 at 2.66, 2 at 2.71 and 2 at 2.74 Å) and 10 Ta (6 at 2.85 to 3.14 and 4 at 3.52 Å). Ge1 has 10 Ta (8 at 2.74 and 2 at 3.00 Å). Ge2 has 1 Ge at 2.55 Å and 8 Ta (2 at 2.57, 2 at 2.66 and 4 at 2.71 Å).", "Formation energy: −0.416 eV per atom, from bcc Ta (space group Im-3m) and Ge (space group Fd-3m).", "Cohesive energy: 6.80 eV per atom, from free atoms. The elements' own are Ta 7.90, Ge 3.87. These all leave out spin–orbit coupling, which usually lowers a free atom's energy more than a bound one's, and so would probably lower the crystal's cohesive energy by up to about 0.32 eV per atom.", "Magnetism: no moments. No lower state came from starting with parallel spins.", "Band gap (r²SCAN): none, so it is a metal. The density of states at the Fermi level, averaged over about 0.1 eV, is 0.39 per eV per atom."]}, "run_times": {"this_calculation": ["VASP, r²SCAN single point, 3 runs (16 atoms, light settings): from 3.6 min (16 k-points, spin-polarised) to 11 min (5×5×5 k-mesh, spin-polarised) on 4 vCPUs (Intel Xeon), summing to 18 min.", "VASP, r²SCAN single point (16 atoms, 200 k-points): 4.0 min on 16 vCPUs (AMD EPYC).", "The learned potential PET-OMat, finite-difference Hessian to precondition DFT's relaxation, 2 runs (16 atoms): 10 to 11 s each on 4 vCPUs (AMD EPYC).", "VASP, r²SCAN relaxation, 2 runs (16 atoms): 5.7 min (75 k-points, 3 steps) and 6.2 min (200 k-points, 2 steps) on 16 vCPUs (AMD EPYC).", "VASP, r²SCAN single point with band energies (16 atoms, 200 k-points, bands at 61 k-points): 9.9 min on 16 vCPUs (AMD EPYC).", "Together these used 8.1 vCPU-hours."]}}